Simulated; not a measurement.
{"formula": "MoS2", "space_group": "R3m", "property": "Bader charges", "method": {"name": "r²SCAN+rVV10, with Bader's analysis of the density", "program": "our DFT code", "known_error": "In our tests on over 100 crystals, our DFT code's and VASP's mean charges of an element differed by 0.01 e in the median, and by about 0.3 e at most, in perchlorates, where our DFT code's match a calculation with all the electrons."}, "notes": ["A Bader charge is not an oxidation state: in a salt it's usually smaller, and in an alloy it also counts how the atoms share the space.", "Our own script averages the atoms' charges, and gives any maximum of the density on a bond between two like atoms of a non-metal or metalloid to those atoms."], "caution": "The crystal's structure or ground state is in some doubt; see the notes after the results.", "structure": {"cell": {"a": 3.175, "c": 18.585}, "sites": [["Mo", "3a", 0, 0, 0], ["S", "3a", 0, 0, 0.2497], ["S", "3a", 0, 0, 0.417]], "relaxed_in": "r²SCAN+rVV10", "starting_structure": "a measured one from the Crystallography Open Database"}, "values": {"mean_charges_e": {"Mo": 1.31, "S": -0.66}, "mean_basin_volumes_Å3": {"Mo": 12.4, "S": 20.9}}, "ground_state": {"method": "r²SCAN+rVV10", "program": "our DFT code", "energy_above_hull_meV_per_atom": 0, "magnetic_order": "none"}, "notes_on_the_results": {"notes": ["The remaining notes are on the crystal's structure and ground state.", "At its size, the gap in r²SCAN+rVV10 is typically 20 to 40% too narrow, by our tests, and can be under half the real one."]}, "run_times": {"this_property": ["Our DFT code, r²SCAN+rVV10 single point with Bader charges (3 atoms, 722 k-points): 5 s on 4 vCPUs (AMD EPYC)."]}}